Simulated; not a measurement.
{"material": "rutile TiO₂ with 4 Al for Ti and 4 Ta for Ti in 8 formula units, in the lowest arrangement found, stress-free", "wanted": "its permittivity, soft modes and gap, as a capacitor's dielectric", "series": ["rutile TiO₂ with 4 Al for Ti in 8 formula units, made neutral, in the lowest arrangement found, stress-free: what makes it neutral changes", "rutile TiO₂ with 4 Al for Ti and 4 M for Ti in 8 formula units, in the lowest arrangement found, stress-free: M changes", "rutile TiO₂ with n times 1 Al for Ti and 1 Ta for Ti, in the lowest arrangement found, stress-free: the share changes", "rutile TiO₂ with 4 M for Ti and 4 Ta for Ti in 8 formula units, in the lowest arrangement found, stress-free: M changes"], "method": "Plane-wave PAW DFT in VASP 6.6.1 (a patched build, r10), at 0 K and without spin, in a neutral periodic cell, Al₄Ta₄O₁₆. It has a cutoff of 600 eV, mostly the GW potentials, a correction for Pulay stress, and 16 k-points, moved a quarter of a step off Γ. The learned potential PET-MAD relaxed all 7 distinct arrangements of the added and missing atoms. It then searched for distortions from 188 shaken starts, and PBEsol relaxed its lowest minimum. The arrangements had two searches, of which the second and longer favoured symmetric ones, and replaced the first only if PBEsol put it 3 meV per formula unit lower. As the cell repeats, its added Al and Ta atoms form an endless network of sites under 4.7 Å apart. Each functional relaxed the atoms and the lattice itself, and went on downhill wherever a vibration at Γ was unstable, alone or with a strain, whose stiffness was taken from the learned potential. So only distortions with this cell's period were tried. Force constants are by central differences: along all 69 directions in PBEsol, and along the soft and polar ones (11 in r²SCAN+rVV10 and 11 in the LDA) in the others, with PBEsol's between the rest. Optical permittivities and Born charges are by perturbation theory, which VASP doesn't have for meta-GGAs. So each permittivity that is labelled r²SCAN+rVV10 has that functional's structure and forces, but PBEsol's optical part and Born charges on that structure. For fields of 1 MV/cm, the atoms are relaxed at fixed strain under the field's forces on their zero-field Born charges, with the symmetry that the field leaves. Gaps are on a finer mesh through Γ. A hybrid's is for the r²SCAN+rVV10 structure, as PBEsol's gap there plus the hybrid's change from it on a coarse mesh. The dielectric-dependent hybrid is PBE0 with its share of exact exchange set to 1 over PBEsol's mean optical permittivity there.", "definitions": "Permittivities are relative and at fixed strain, for one domain with classical ions at 0 K, and have no part from moving walls, hopping defects or carriers. a, b and c are the conventional axes of the ideal rutile structure, as this cell deforms them. Where it shears them, values along a, b and c are along the three perpendicular directions that lie nearest to them. A mean is a third of the trace. A numerical range is for every force constant being 0.1 eV/Å² stiffer or softer, and a permittivity is given as over a value where a direction that carries a dipole is too flat to resolve. The permittivity between two fields is the change in electric displacement over the change in field, each applied to the relaxed cell. An axis's soft mode is the lowest transverse vibration that gives at least a tenth of the ions' permittivity along it, or else the one that gives most. Where several give about a tenth, a slight change in the forces can change which that is. A negative frequency is an imaginary one. A polar distortion is one that allows a polarisation which the ions on their ideal sites wouldn't, and may be only a dopant's off-centring. Shifts are from the nearest ideal sites, less the anions' mean shift. Their polarisation has no part from the electrons, and includes that of the atoms that move around a dopant or vacancy, which isn't ferroelectricity. Space groups hold within 0.012 Å, and coordinations are Hoppe's effective ones. A cell's framework is the bonds of the cations on Ti's sites, up to 1.3 times each one's mean length. The cell counts as its phase while it keeps most of the ideal framework's bonds, gains few others, and keeps roughly its shape, so it may be tilted, distorted, or rebuilt around a dopant.", "known_errors": ["Against measurements, where the first method is judged by marks that were set beforehand. In these checks alone, a cell with any polar distortion counts as having a 1/ε of 0, since none of the measured crystals is ferroelectric.", "1/ε of rutile, anatase, SnO₂ and GeO₂ at room temperature, in r²SCAN+rVV10, PBEsol and the LDA: 7 values are off by a mean 27%, 31% and 21%, or with signs −23%, −31% and −19% (mark 20%). That misses.", "1/ε of rutile, titanates and BaZrO₃ under 50 K, in r²SCAN+rVV10, PBEsol and the LDA: 6 values are off by a mean 32%, 49% and 31%, or with signs −27%, −49% and −2.7% (mark 20%). That misses.", "1/ε between undoped oxides or their axes, in r²SCAN+rVV10, PBEsol and the LDA: 20 changes are off by 23%, 24% and 26% of their mean size (mark 50%); the sign is right in 20, 20 and 20 of 20 (mark 80%). That passes. Scored again afterwards, with each polar cell's own permittivity: 20 changes are off by 24%, 26% and 26% of their mean size; the sign is right in 20, 19 and 20 of 20.", "1/ε with doping or alloying, in rutile, perovskites and MgO, where Al in rutile has only a sign, in r²SCAN+rVV10, PBEsol and the LDA: 7 changes are off by 132%, 122% and 136% of their mean size (mark 50%); the sign is right in 8, 5 and 7 of 10 (mark 80%). That misses. Scored again afterwards, with each polar cell's own permittivity: 7 changes are off by 62%, 72% and 63% of their mean size; the sign is right in 8, 6 and 7 of 10.", "SrTiO₃'s permittivity between ±1 MV/cm at room temperature, from a fit that is probably extrapolated, and which of two directions in rutile a field lowers more, in r²SCAN+rVV10, PBEsol and the LDA: 1 value is off by 39%, 54% and 17%, or with signs 39%, 54% and 17% (mark 30%); the sign is right in 1, 1 and 1 of 1 (mark 100%). That misses.", "Undoped oxides' soft modes at room temperature, in r²SCAN+rVV10, PBEsol and the LDA: 11 values are off by a mean 17%, 27% and 15%, or with signs −14%, −27% and −9% (mark 15%). That misses.", "Undoped oxides' lattice constants at room temperature, in r²SCAN+rVV10, PBEsol and the LDA: 12 values are off by a mean 0.2%, 0.3% and 1.2%, or with signs −0.2%, −0.3% and −1.2% (mark 0.5%). That passes.", "Undoped oxides' optical permittivity, which for the first method is PBEsol's on its structure, in r²SCAN+rVV10, PBEsol and the LDA: 7 values are off by a mean 15%, 16% and 15%, or with signs 15%, 16% and 15% (mark 10%). That misses.", "Undoped oxides' gaps, mostly optical ones, in HSE06, the dielectric-dependent hybrid, r²SCAN+rVV10, PBEsol and the LDA: 18 values are off by a mean 8%, 6%, 29%, 42% and 40%, or with signs −2.6%, 3.0%, −29%, −42% and −40% (mark 10%); 11 changes are off by 38%, 20%, 38%, 48% and 43% of their mean size (mark 50%); the sign is right in 10, 11, 10, 9 and 10 of 11 (mark 80%). That passes.", "Undoped rutile TiO₂ is much too soft here. Its permittivity in r²SCAN+rVV10 is about 270 along a and 440 along c, against a measured 90 and 167 at room temperature, and 115 and 251 at 4 K (Samara and Peercy). So it probably turns polar too readily with strain or dopants. In PBEsol even the stress-free crystal distorts, by its vibration at (½, ½, ¼), which the real one doesn't.", "A ferroelectric cell's permittivity is that of one frozen domain. So a dopant or strain that makes it more polar can lower it here, and yet raise it at room temperature, by bringing the Curie point nearer. No such permittivity has a check against measurements.", "A finer k-mesh moved a soft mode's force constant by up to 0.1 eV/Å² in rutile, anatase and SrTiO₃, which is about 3% of a permittivity of 100, and 30% of one of 1,000. Equivalent axes can differ by as much. Four cases were repeated whole on finer meshes, which moved their gaps by under 1%.", "In the first 63 repeats in Quantum ESPRESSO, with other potentials, PBEsol's 1/ε differed by a median 3%. Soft crystals differed more: KTaO₃'s permittivity was about 330 here and 2,500 there, and BaO's 109 and 75.", "A doped cell is one arrangement, and not an average over them. So the arrangement, and the cell's shape, can decide the sign of a change, and of a trend with the share.", "The learned potential slightly favours polar forms. Of the first 135 cells that were searched again from another seed, two ended lower, by 1 and 4 meV per formula unit. "], "static_permittivity_along_a_b_c": {"r²SCAN+rVV10": [29.9, 29.9, 17.9], "PBEsol": [32.7, 32.7, 18.7], "LDA": [30.9, 30.9, 18.0]}, "mean_static_permittivity": {"r²SCAN+rVV10": 25.9, "PBEsol": 28.0, "LDA": 26.6}, "optical_permittivity_along_a_b_c": {"PBEsol on the r²SCAN+rVV10 structure": [4.66, 4.66, 4.88], "PBEsol": [4.67, 4.67, 4.88], "LDA": [4.68, 4.68, 4.89]}, "along b (the most polarisable axis in PBEsol)": {"static_permittivity's_numerical_range": {"r²SCAN+rVV10": [29.5, 30.3], "PBEsol": [32.2, 33.2], "LDA": [30.4, 31.3]}, "permittivity_between_fields_of_±1_MV_per_cm": {"r²SCAN+rVV10": 29.9, "PBEsol": 32.7, "LDA": 30.9}, "polarisation_gained_in_each_field_uC_per_cm2": {"r²SCAN+rVV10": [2.56, 2.56], "PBEsol": [2.8, 2.8], "LDA": [2.65, 2.65]}, "energy_stored_in_each_field_J_per_cm3": {"r²SCAN+rVV10": [1.28, 1.28], "PBEsol": [1.4, 1.4], "LDA": [1.33, 1.33]}}, "soft_mode_along_a_b_c_per_cm": {"r²SCAN+rVV10": [132, 132, 359], "PBEsol": [124, 124, 347], "LDA": [125, 125, 357]}, "its_share_of_the_ions'_permittivity": {"r²SCAN+rVV10": [0.37, 0.37, 0.76], "PBEsol": [0.39, 0.39, 0.76], "LDA": [0.4, 0.4, 0.72]}, "the_cell's_lowest_and_highest_optical_vibration_per_cm": {"PBEsol": [57, 872]}, "gap_eV": {"r²SCAN+rVV10": 3.25, "PBEsol": 2.69, "LDA": 2.64, "HSE06": 4.34, "dielectric-dependent hybrid": 4.74}, "dielectric-dependent_hybrid's_share_of_exact_exchange": 0.211, "space_group": {"r²SCAN+rVV10": "P-42_1m", "PBEsol": "P-42_1m", "LDA": "P-42_1m"}, "a_b_c_A": {"r²SCAN+rVV10": [4.558, 4.558, 2.958], "PBEsol": [4.575, 4.575, 2.961], "LDA": [4.54, 4.54, 2.943]}, "angles_deg": {"r²SCAN+rVV10": [90.0, 90.0, 90.0], "PBEsol": [90.0, 90.0, 90.0], "LDA": [90.0, 90.0, 90.0]}, "volume_per_formula_unit_A3": {"r²SCAN+rVV10": 30.73, "PBEsol": 30.98, "LDA": 30.33}, "what_explains_them_in_r²SCAN+rVV10": {"by_element": {"Al": {"mean_bond_A": 1.92, "shortest_bond_A": 1.898, "coordination": 6.0, "largest_shift_A": 0.0, "mean_PBEsol_born_charge_along_a_b_c_e": [3.11, 3.11, 3.96]}, "Ta": {"mean_bond_A": 1.974, "shortest_bond_A": 1.913, "coordination": 5.8, "largest_shift_A": 0.12, "mean_PBEsol_born_charge_along_a_b_c_e": [6.79, 6.79, 6.48]}, "O": {"largest_shift_A": 0.06, "mean_PBEsol_born_charge_along_a_b_c_e": [-2.47, -2.47, -2.61]}}, "framework's_bonds": {"ideal": 48, "lost": 0, "new": 0}, "valence_edge": {"over_the_mean_potential_at_the_oxygen_cores_eV": 122.67, "elements'_shares": {"O": 0.99}}, "conduction_edge": {"over_the_mean_potential_at_the_oxygen_cores_eV": 125.91, "elements'_shares": {"Ta": 0.83, "O": 0.1, "Al": 0.07}}}, "changes": {"from": "rutile TiO₂, stress-free", "1000 over the mean static permittivity": {"r²SCAN+rVV10": 35.5, "PBEsol": 33.6, "LDA": 33.5, "methods_agree_on_the_sign": "yes"}, "the permittivity between fields of ±1 MV/cm along the most polarisable axis": {"r²SCAN+rVV10": -274.1, "PBEsol": -382.3, "LDA": -241.1, "methods_agree_on_the_sign": "yes"}, "the gap, in eV": {"r²SCAN+rVV10": 1.04, "PBEsol": 0.82, "LDA": 0.8, "HSE06": 0.94, "dielectric-dependent hybrid": 1.74, "methods_agree_on_the_sign": "yes"}}, "r²SCAN+rVV10_structure": {"cell_A": [[4.558, 4.558, 0.0], [4.558, -4.558, 0.0], [-4.558, 0.0, -5.916]], "fractional_positions": {"Al": "0.3754 0.8754 0.7508; 0.8754 0.3754 0.7508; 0.2496 0.2496 0.4992; 0.7496 0.7496 0.4992", "Ta": "0.1350 0.6350 0.2700; 0.6350 0.1350 0.2700; 0.9900 0.9900 0.9800; 0.4900 0.4900 0.9800", "O": "0.3718 0.1693 0.7436; 0.3718 0.5743 0.7436; 0.0507 0.7532 0.5064; 0.4557 0.7532 0.5064; 0.1279 0.3196 0.2558; 0.1279 0.9362 0.2558; 0.1888 0.4971 0.9942; 0.8718 0.0743 0.7436; 0.8718 0.6693 0.7436; 0.5507 0.2532 0.5064; 0.9557 0.2532 0.5064; 0.6279 0.4362 0.2558; 0.3054 0.9971 0.9942; 0.6888 0.9971 0.9942; 0.6279 0.8196 0.2558; 0.8054 0.4971 0.9942"}}, "run_times": ["a search with the learned potential PET-MAD, 4 runs (24 atoms): 70 to 107 s each on 16 vCPUs (AMD EPYC, Intel Xeon).", "a search with the learned potential PET-MAD, 4 runs (24 atoms): 85 to 214 s each on 32 vCPUs (AMD EPYC, Intel Xeon).", "PBEsol relaxation in VASP, 9 runs (24 atoms): 46 to 224 s each on 16 vCPUs (AMD EPYC, Intel Xeon).", "PBEsol forces on displaced atoms in VASP, 3 runs (24 atoms): 499 to 1,073 s each on 16 vCPUs (AMD EPYC).", "r²SCAN+rVV10 relaxation in VASP, 4 runs (24 atoms): 248 to 1,019 s each on 16 vCPUs (AMD EPYC, Intel Xeon).", "PBEsol permittivity and Born charges by perturbation theory in VASP, 3 runs (24 atoms): 397 to 1,977 s each on 16 vCPUs (AMD EPYC, Intel Xeon).", "r²SCAN+rVV10 forces on displaced atoms in VASP, 4 runs (24 atoms): 421 to 616 s each on 16 vCPUs (AMD EPYC).", "r²SCAN+rVV10 relaxation under constant forces in VASP (24 atoms): 732 s on 16 vCPUs (AMD EPYC).", "r²SCAN+rVV10 levels on a fine mesh in VASP (24 atoms): 405 s on 16 vCPUs (AMD EPYC).", "PBEsol relaxation under constant forces in VASP (24 atoms): 123 s on 16 vCPUs (AMD EPYC).", "PBEsol levels on a fine mesh in VASP, 5 runs (24 atoms): 125 to 284 s each on 16 vCPUs (AMD EPYC, Intel Xeon).", "LDA relaxation in VASP, 4 runs (24 atoms): 67 to 454 s each on 16 vCPUs (AMD EPYC, Intel Xeon).", "LDA forces on displaced atoms in VASP, 2 runs (24 atoms): 289 to 383 s each on 16 vCPUs (AMD EPYC).", "LDA permittivity and Born charges by perturbation theory in VASP (24 atoms): 1,024 s on 16 vCPUs (AMD EPYC).", "LDA relaxation under constant forces in VASP (24 atoms): 104 s on 16 vCPUs (AMD EPYC).", "LDA levels on a fine mesh in VASP (24 atoms): 134 s on 16 vCPUs (AMD EPYC).", "HSE06 single point in VASP, 4 runs (24 atoms): 835 to 1,239 s each on 32 vCPUs (AMD EPYC, Intel Xeon).", "dielectric-dependent hybrid single point in VASP (24 atoms): 345 s on 32 vCPUs (AMD EPYC)."]}